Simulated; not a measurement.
{"formula": "Ba2CrTaS6", "space_group": "R-3m", "property": "effective masses", "method": {"name": "r²SCAN without spin–orbit coupling or phonons, as the bare bands' conductivity masses, averaged over each edge's carriers at 300 K", "program": "The DFT code and BoltzTraP2 26.3.1", "known_error": "We have no test on magnets, whose masses depend strongly on the functional."}, "notes": ["A carrier's mass is the harmonic mean over directions.", "The distance to the next band is the least at one k-point, among the states within 0.1 eV of the edge.", "The masses are averaged over magnetic domains.", "Spin–orbit coupling on its heavy atoms can change the masses markedly.", "The moments are held in their order, which a real crystal may have lost at 300 K. Another order, even of nearly the same energy, can halve or double a heavy mass.", "The remaining notes are on the crystal's structure and ground state.", "r²SCAN can choose the wrong magnetic order, or give one to a crystal that really has none."], "caution": "The crystal's structure or ground state is in some doubt; see the notes after the results.", "values": {"electron_mass_mₑ": 0.88, "electron_masses_by_direction_mₑ": {"in the ab plane": 0.62, "along c": 5.0}, "electron_density_of_states_mass_mₑ": 1.8, "effective_density_of_conduction_states_at_300_K_per_cm3": 6.1e+19, "distance_to_the_next_conduction_band_of_its_spin_eV": 0.13, "hole_mass_mₑ": 0.7, "hole_masses_by_direction_mₑ": {"in the ab plane": 0.59, "along c": 1.2}, "hole_density_of_states_mass_mₑ": 0.71, "effective_density_of_valence_states_at_300_K_per_cm3": 1.5e+19, "distance_to_the_next_valence_band_of_its_spin_eV": 0.15}, "structure": {"cell": {"a": 6.83, "c": 34.289}, "sites": [["Ba", "6c", 0, 0, 0.1204], ["Ba", "6c", 0, 0, 0.2938], ["Cr", "6c", 0, 0, 0.4146], ["Ta", "3a", 0, 0, 0], ["Ta", "3b", 0, 0, 0.5], ["S", "18h", 0.1628, 0.8372, 0.4564], ["S", "18h", 0.1666, 0.8334, 0.6256]], "relaxed_in": "r²SCAN", "starting_structure": "a calculated one from the Alexandria database"}, "ground_state": {"method": "r²SCAN", "program": "dft", "energy_above_hull_meV_per_atom": 29, "magnetic_order": "antiferromagnetic"}, "notes_on_the_results": {"notes": ["The magnetic cell is twice as large as the crystal's primitive cell. That folds the bands, so the next band can be the same one, brought from another wavevector.", "The remaining notes are on the crystal's structure and ground state.", "Without a U, the gap in r²SCAN of a compound with moments on an open d shell can be several times too narrow."]}, "run_times": {"this_property": ["r²SCAN single point with band energies, 7 runs (40 atoms, 48 k-points, spin-polarised): from 67 s (bands at 23 k-points) to 4.4 min (bands at 160 k-points) on 16 vCPUs (AMD EPYC), summing to 22 min.", "BoltzTraP2, band interpolation and Boltzmann transport (40 atoms, 24 bands, 333 irreducible k-points): 5 s on 4 vCPUs (Intel Xeon).", "Together these used 6.0 vCPU-hours."]}}